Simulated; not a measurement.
{"formula": "NdOsSi3", "space_group": "I4mm", "property": "shifts of the vibrations at Γ with pressure", "method": {"name": "harmonic modes at Γ, from force constants by perturbation theory in r²SCAN, in cells with 2% less and more volume, with the shape and atoms relaxed", "program": "Our DFT code, with our own scripts for the modes and their slopes", "known_error": "In our only test on a metal, Sb, the slope was nearly twice the measured one, while in 14 insulators without moments, half of 62 measured slopes, all under 10 cm⁻¹ per GPa, were met within 0.4."}, "notes": ["A Grüneisen parameter is −d ln ν/d ln V, and a slope is that times the frequency over the bulk modulus, both at zero pressure and 0 K.", "In our tests, two codes' Grüneisen parameters differed by up to 0.15 for lines above 170 cm⁻¹, and mostly by up to 0.4 for those from 90 to 150, and none under 90 was compared. For a line near 90 cm⁻¹ that pressure softens fast, they were −5.9 and −4.4.", "In our tests on 20 non-magnetic metals in r²SCAN, 1.5 times the k-points along each axis changed the highest line's Grüneisen parameter by 3% or less in 18, and by 10 and 14% in the other two.", "The k-points can move a metal's low modes far: in our tests a denser mesh raised one by half in one metal, and made a large imaginary one real in another.", "Our tests of these vibrations against measurement had no crystal with a partly filled 4f shell in the core.", "The values leave out spin–orbit coupling.", "The remaining notes are on the crystal's structure and ground state.", "Nd is calculated as trivalent, with its 4f electrons held in the core, so their moment and levels are left out. Its PAW file is pslibrary's, regenerated with an added f projector that was set by agreement with VASP.", "The ground state's values with spin–orbit coupling are our DFT code's without it, plus the changes that VASP finds in r²SCAN, since our DFT code can't add it with our PAW files that hold 4f electrons in the core."], "caution": "Some of these results are doubtful; see the notes after them.", "values": {"highest_mode_slope_cm-1_per_GPa": 3.8, "highest_mode_gruneisen_parameter": 1.18, "least_gruneisen_parameter_of_modes_from_50_cm-1": 1.18, "modes": [{"frequency_cm-1": 118, "symmetry": "E", "allowed_in": "Raman and infrared", "gruneisen_parameter": 2.5, "slope_cm-1_per_GPa": 2.3, "kinetic_energy_and_motion": "Nd 58%, Os 29%"}, {"frequency_cm-1": 135, "symmetry": "A1", "allowed_in": "Raman and infrared", "gruneisen_parameter": 1.5, "slope_cm-1_per_GPa": 1.6, "kinetic_energy_and_motion": "Nd 63%, Os 31%"}, {"frequency_cm-1": 143, "symmetry": "E", "allowed_in": "Raman and infrared", "gruneisen_parameter": 1.7, "slope_cm-1_per_GPa": 1.9, "kinetic_energy_and_motion": "Si 85%, Os 15%"}, {"frequency_cm-1": 254, "symmetry": "E", "allowed_in": "Raman and infrared", "gruneisen_parameter": 1.9, "slope_cm-1_per_GPa": 3.8, "kinetic_energy_and_motion": "Si 92%"}, {"frequency_cm-1": 281, "symmetry": "B1", "allowed_in": "Raman", "gruneisen_parameter": 1.73, "slope_cm-1_per_GPa": 3.8, "kinetic_energy_and_motion": "Si 100%"}, {"frequency_cm-1": 332, "symmetry": "A1", "allowed_in": "Raman and infrared", "gruneisen_parameter": 1.2, "slope_cm-1_per_GPa": 3.1, "kinetic_energy_and_motion": "Si 80%, Os 18%; stretches Os–Si"}, {"frequency_cm-1": 376, "symmetry": "A1", "allowed_in": "Raman and infrared", "gruneisen_parameter": 1.25, "slope_cm-1_per_GPa": 3.7, "kinetic_energy_and_motion": "Si 94%; stretches Os–Si"}, {"frequency_cm-1": 412, "symmetry": "E", "allowed_in": "Raman and infrared", "gruneisen_parameter": 1.18, "slope_cm-1_per_GPa": 3.8, "kinetic_energy_and_motion": "Si 90%; stretches Os–Si"}], "bulk_modulus_GPa": 129, "percent_change_of_axes_for_1_percent_of_volume": {"a": 0.37, "c": 0.27}}, "structure": {"cell": {"a": 4.241, "c": 9.942}, "sites": [["Nd", "2a", 0, 0, 0], ["Os", "2a", 0, 0, 0.3434], ["Si", "2a", 0, 0, 0.5786], ["Si", "4b", 0, 0.5, 0.2376]], "relaxed_in": "r²SCAN", "starting_structure": "a calculated one from the Materials Project"}, "ground_state": {"method": "r²SCAN", "program": "our DFT code", "energy_above_hull_meV_per_atom": 17, "magnetic_order_without_4f_moments": "none"}, "notes_on_the_results": {"notes": ["If it's really a metal, free electrons largely hide the infrared lines.", "A separate calculation of its harmonic spectrum, by frozen waves, found no imaginary mode at its own wavevectors."]}, "run_times": {"this_property": ["Our DFT code, r²SCAN relaxation in a fixed cell, 5 runs (5 atoms, 972 k-points): from 37 s (2 steps) to 61 s (4 steps) on 4 vCPUs (Intel Xeon), summing to 4.0 min.", "Our DFT code, r²SCAN DFPT Γ-point phonons with their ground state, 3 runs (5 atoms, 972 k-points): 88 s to 3.5 min each on 16 vCPUs, summing to 7.7 min.", "Together these used 2.3 vCPU-hours."]}}